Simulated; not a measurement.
{"formula": "Ag2Be2F7", "space_group": "C2/m", "property": "Bader charges", "method": {"name": "r²SCAN, with Bader's analysis of the density", "program": "our DFT code", "known_error": "In our tests on over 100 crystals, our DFT code's and VASP's mean charges of an element differed by 0.01 e in the median, and by about 0.3 e at most, in perchlorates, where our DFT code's match a calculation with all the electrons."}, "notes": ["Sites are numbered by element in the order of the structure's list, and are given only where an element's atoms differ by 0.05 e or more.", "A Bader charge is not an oxidation state: in a salt it's usually smaller, and in an alloy it also counts how the atoms share the space.", "Our own script averages the atoms' charges, and gives any maximum of the density on a bond between two like atoms of a non-metal or metalloid to those atoms.", "The remaining notes are on the crystal's structure and ground state.", "r²SCAN can choose the wrong magnetic order, or give one to a crystal that really has none."], "caution": "The crystal's structure or ground state is in some doubt; see the notes after the results.", "values": {"mean_charges_e": {"Ag": 1.09, "Be": 1.78, "F": -0.82}, "charges_of_unlike_sites_e": {"F1": -0.91, "F2": -0.78, "F3": -0.82}, "mean_basin_volumes_Å3": {"Ag": 18.1, "Be": 1.3, "F": 14.5}}, "structure": {"cell": {"a": 7.134, "b": 9.136, "c": 4.452, "beta": 104.9}, "sites": [["Ag", "4g", 0, 0.3008, 0], ["Be", "4i", 0.2007, 0, 0.4195], ["F", "2c", 0, 0, 0.5], ["F", "4i", 0.3636, 0, 0.731], ["F", "8j", 0.2206, 0.1399, 0.238]], "relaxed_in": "r²SCAN", "starting_structure": "a calculated one from the Alexandria database"}, "ground_state": {"method": "r²SCAN", "program": "our DFT code", "energy_above_hull_meV_per_atom": 13, "magnetic_order": "antiferromagnetic"}, "notes_on_the_results": {"notes": ["The remaining notes are on the crystal's structure and ground state.", "Without a U, the gap in r²SCAN of a compound with moments on an open d shell can be several times too narrow."]}, "run_times": {"this_property": ["Our DFT code, r²SCAN single point with Bader charges (22 atoms, 144 k-points, spin-polarised): 27 s on 16 vCPUs (Intel Xeon)."]}}